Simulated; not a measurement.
{"formula": "Ru2MnSi", "space_group": "Fm-3m", "property": "relaxed structure and ground state", "method": {"name": "revPBE", "program": "dft", "in_general": "The crystal is relaxed with density functional theory in a plane-wave PAW code, using revPBE, a GGA functional, with spin. DFT starts from a learned potential's guess (PET-MAD or PET-OMat) where that lies near the starting structure, and from the starting structure too where the guess goes far. A few collinear magnetic orders are tried wherever a moment survives, and the relaxation keeps the starting symmetry unless such an order lowers it. All this is at 0 K, for perfectly ordered crystals, without zero-point energy, spin–orbit coupling, a Hubbard U or long-range dispersion forces."}, "structure": {"cell": {"a": 5.934}, "sites": [["Ru", "8c", 0.25, 0.25, 0.25], ["Mn", "4a", 0, 0, 0], ["Si", "4b", 0.5, 0.5, 0.5]], "relaxed_in": "revPBE", "starting_structure": "a calculated one from the Materials Cloud three-dimensional crystals database, as copied in the data set Massive Atomic Diversity", "before_relaxation": {"space_group": "Fm-3m", "cell": {"a": 5.844}, "sites": [["Ru", "8c", 0.25, 0.25, 0.25], ["Mn", "4a", 0, 0, 0], ["Si", "4b", 0.5, 0.5, 0.5]]}}, "values": {"volume_Å3_per_atom": 13.06, "density_g_per_cm3": 9.06, "formation_energy_eV_per_atom": -0.464, "band_gap_eV": 0.0, "magnetic_order": "antiferromagnetic", "net_spin_moment_μB_per_formula_unit": 0.0, "largest_atomic_spin_moment_μB": 3.0}, "notes_on_the_results": {"notes": ["Relaxed Ru₂MnSi: space group Fm-3m, 4 atoms in the primitive cell, 13.06 Å³ per atom, 9.06 g/cm³", "Neighbours: Ru has 4 Si at 2.57 Å, 4 Mn at 2.57 Å and 6 Ru at 2.97 Å. Mn has 8 Ru at 2.57 Å and 6 Si at 2.97 Å. Si has 8 Ru at 2.57 Å and 6 Mn at 2.97 Å.", "Formation energy: −0.464 eV per atom, from hcp Ru (space group P6_3/mmc), α-Mn (space group I-43m, taken as ferrimagnetic, unlike the real metal) and Si (space group Fd-3m).", "Magnetism: antiferromagnetic, with no net moment. Spins are opposed in half of the Mn–Mn pairs at 4.20 Å and in all at 5.93 Å. The spins form alternating (111) layers, 3.4 Å apart. The moments within atomic spheres, whose radii are about 0.4 of each atom's shortest bond and so grow with it, are Ru ±0.08, Mn ±3.00 μB.", "This is the lowest state found from five collinear starts. On the structure relaxed from parallel spins, rougher runs with fewer k-points give the states these energies in meV per Mn, by the share of Mn–Mn pairs that are opposed: this order (half at 4.20 Å and all at 5.93 Å), −37; parallel, 0; 2/3 at 4.20 Å and none at 5.93 Å, +50; 2/3 at 4.20 Å and 1/3 at 5.93 Å, +67. With each relaxed and with the full k-points, this state lies 39 meV per Mn below parallel spins. The list leaves out the state without moments, which lies at +1159.", "Band gap (revPBE): none, so it is a metal. The density of states at the Fermi level, averaged over about 0.1 eV, is 0.60 per eV per atom."]}, "run_times": {"this_calculation": ["revPBE single point, 9 runs: from 3 s (4 atoms, 6×6×6 k-mesh, spin-polarised) to 32 s (16 atoms, 216 k-points, spin-polarised, light settings) on 4 vCPUs, summing to 1.7 min.", "revPBE relaxation, 2 runs (4 atoms, spin-polarised): 5 s (9×9×9 k-mesh, 5 steps) and 31 s (16×16×16 k-mesh, 4 steps) on 4 vCPUs.", "revPBE relaxation (8 atoms, 392 k-points, spin-polarised, 4 steps): 5 s on 16 vCPUs (Intel Xeon).", "revPBE single point with band energies (8 atoms, 864 k-points, bands at 213 k-points, spin-polarised): 8 s on 16 vCPUs (AMD EPYC).", "Together these used 13 vCPU-minutes."]}}